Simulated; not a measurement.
{"formula": "ThHTeI", "space_group": "R3m", "property": "band gap", "method": {"name": "HSE06, without phonons or spin–orbit coupling, but for the values that name the coupling", "program": "dft", "known_error": "In our tests on 150 semiconductors to which it gave 1 to 4 eV, HSE06 missed the measured gap by 0.3 eV on average, and was up to about 1 eV too narrow in ionic ones."}, "notes": ["HSE06's band edges were sought on its k-mesh, at points where the ground state's bands lie at or near their edges, and where its own levels pointed to a narrower gap. So a place that symmetry doesn't fix is usually taken from those bands, and is only rough.", "The change that spin–orbit coupling makes to the gap is from HSE06 made self-consistent with it.", "In our tests on 16 gaps under 4 eV, HSE06 with the coupling was 0.2 eV narrower than measured on average, and it can be 1 eV narrower in an ionic crystal.", "Coordinates of k are in the reciprocal axes of the conventional cell."], "values": {"band_gap_eV": 2.57, "gap_type": "indirect", "valence_top_at": "near k = (0.08, 0.08, 0.03)", "conduction_bottom_at": "Γ", "least_direct_gap_eV": 2.77, "least_direct_gap_at": "near k = (0.01, 0.1, 0.04)", "band_gap_with_spin_orbit_eV": 2.3, "least_direct_gap_with_spin_orbit_eV": 2.49}, "structure": {"cell": {"a": 4.163, "c": 22.671}, "sites": [["Th", "3a", 0, 0, 0], ["H", "3a", 0, 0, 0.3278], ["Te", "3a", 0, 0, 0.754], ["I", "3a", 0, 0, 0.5684]], "relaxed_in": "r²SCAN+rVV10", "starting_structure": "a calculated one from the Alexandria database"}, "ground_state": {"method": "r²SCAN+rVV10", "program": "dft", "energy_above_hull_meV_per_atom": 0, "band_gap_eV": 2.13, "band_gap_with_spin_orbit_eV": 1.92, "magnetic_order": "none"}, "notes_on_the_results": {"notes": ["At their nearest, the two edges' k-points lie 0.24 Å⁻¹ apart."]}, "run_times": {"this_property": ["HSE06 single point with band energies, 2 runs (4 atoms): 9 s (32 k-points, bands at 2 k-points) and 17 s (100 k-points, bands at 6 k-points) on 16 vCPUs.", "HSE06+SOC single point with band energies (4 atoms, 32 k-points, bands at 2 k-points): 49 s on 16 vCPUs (AMD EPYC).", "Together these used 20 vCPU-minutes."]}}